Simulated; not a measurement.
{"formula": "Na3YSc2Te6", "space_group": "C2/m", "property": "refractive index and optical absorption", "method": {"name": "r²SCAN with spin–orbit coupling, by independent particles, with the shift that would give HSE06's gap without the coupling, and without excitons, local fields or phonons", "program": "dft", "known_error": "In our tests it missed 15 measured gaps of compounds of Tl, Pb or Bi by 0.4 eV on average, mostly too low, and eight refractive indices were 4% too high."}, "notes": ["Each transition is smeared by 0.1 eV, which limits how well an onset is placed.", "The onsets share the error of HSE06's gap. In our tests on 150 semiconductors to which it gave 1 to 4 eV, HSE06 missed the measured gap by 0.3 eV on average, and was up to about 1 eV too narrow in ionic ones.", "The remaining notes are on the crystal's structure and ground state.", "Without spin–orbit coupling, a narrow gap in r²SCAN+rVV10 of a compound of Sb, Te, Hg or Tl can be too wide as well as too narrow.", "With spin–orbit coupling a gap in r²SCAN+rVV10 is usually too narrow, so it needn't be nearer the real one than the gap without."], "caution": "Some of these results are doubtful; see the notes after them.", "values": {"refractive_index_at_long_wavelengths": 2.69, "electronic_permittivity": 7.25, "refractive_index_at_589_nm": 3.28, "refractive_index_at_589_nm_by_polarisation": {"perpendicular to the ab plane": 2.83, "along b": 3.48, "along a": 3.48}, "birefringence_at_long_wavelengths": 0.239, "birefringence_at_589_nm": 0.655, "abbe_number": null, "onset_of_direct_absorption_at_1_per_μm_eV": 2.03, "onset_above_band_gap_eV": 0.77, "onset_of_direct_absorption_at_10_per_μm_eV": 2.38, "direct_absorption_at_589_nm_per_μm": 2.0, "efficiency_of_an_ideal_solar_cell_0.5_μm_thick_by_direct_absorption_percent": 11.6}, "structure": {"cell": {"a": 7.405, "b": 12.828, "c": 7.816, "beta": 108.43}, "sites": [["Na", "2a", 0, 0, 0], ["Na", "4g", 0, 0.3376, 0], ["Y", "2d", 0, 0.5, 0.5], ["Sc", "4h", 0, 0.1674, 0.5], ["Te", "4i", 0.2304, 0, 0.7266], ["Te", "8j", 0.2484, 0.3275, 0.7274]], "relaxed_in": "r²SCAN+rVV10", "starting_structure": "a calculated one from the Alexandria database"}, "ground_state": {"method": "r²SCAN+rVV10", "program": "dft", "energy_above_hull_meV_per_atom": 5, "magnetic_order": "none"}, "notes_on_the_results": {"notes": ["Every transition is moved up by 0.58 eV, which without the coupling would make the least direct gap 2.32 eV, as in HSE06. The coupling narrows r²SCAN's least direct gap by 0.29 eV, to 1.44 eV, which the shift makes 2.03 eV. It narrows r²SCAN's band gap by 0.29 eV, and the same change turns the 1.54 eV in HSE06 into 1.25 eV.", "Some polarisation reaches 1 per μm at 2.03 eV, and at 2.32 eV all of them do, a spread of 0.29 eV. The first polarisation lies along a and the last perpendicular to the ab plane, 90° apart.", "Up to 9 eV, the mean ε₂, smoothed by 0.1 eV, has peaks of 7.6 at 3.0 eV, 8.4 at 4.6 eV and 7.6 at 7.2 eV.", "Light of 589 nm lies above the direct gap, so the index there is the real part of a complex one, which we haven't tested and which can change fast with the wavelength. The mean index rises by 0.3575 from 656 to 486 nm, for an Abbe number of 6.4, which doesn't count, since the crystal absorbs at or near those wavelengths.", "Sunlight (AM1.5G) offers 37.4 mA/cm² above the band gap of 1.25 eV, of which a film 500 nm thick on a mirror, with no reflection at its front, absorbs 13.5 by direct transitions. With only the radiative loss of a perfect absorber with that gap, a film's efficiency would be 11.6%. With so indirect a gap a real film also absorbs with a phonon's help, as silicon does, and could be far more efficient.", "Without the coupling, by the same functional and shift, absorption would reach 1 per μm at 2.32 eV, which is 0.78 eV above its band gap of 1.54 eV; the spread between polarisations would be 0.25 eV; the index at 589 nm would be 3.14; a film's efficiency would be 9.7%."]}, "run_times": {"this_property": ["r²SCAN single point, 2 runs (12 atoms): 15 s (3×3×3 k-mesh) and 40 s (5×5×5 k-mesh) on 4 vCPUs (Intel Xeon).", "r²SCAN single point with band energies (12 atoms, 3×3×3 k-mesh, bands at 69 k-points): 11 s on 16 vCPUs (Intel Xeon).", "r²SCAN single point with band energies, 2 runs (12 atoms, 3×3×3 k-mesh): 16 s (bands at 15 k-points) and 27 s (bands at 32 k-points) on 4 vCPUs (Intel Xeon).", "HSE06 single point with band energies (12 atoms, 45 k-points, bands at 7 k-points): 28 s on 16 vCPUs (Intel Xeon).", "r²SCAN+SOC single point with band energies (12 atoms, 3×3×3 k-mesh, with a search for the band edges over many further k-points): 8 s on 16 vCPUs (AMD EPYC).", "r²SCAN+SOC single point with independent-particle optics (12 atoms, 100 k-points, 800-point k-mesh for the optics, 312 bands): 13 min on 16 vCPUs (Intel Xeon).", "r²SCAN single point with independent-particle optics (12 atoms, 100 k-points, 800-point k-mesh for the optics, 156 bands): 77 s on 16 vCPUs (Intel Xeon).", "r²SCAN single point with independent-particle optics (12 atoms, 60 k-points, 30-point k-mesh for the optics, 156 bands, k·p interpolation between the k-points): 2.6 min on 4 vCPUs (Intel Xeon).", "Together these used 4.2 vCPU-hours."]}}